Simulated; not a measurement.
{"formula": "MgHgSn2P4", "space_group": "I-4", "property": "point defect", "of": {"defect": "Mg vacancy"}, "method": {"name": "r²SCAN+rVV10 supercell at one k-point, searched from several starting structures in PBEsol, corrected for its size, and set against HSE06's band edges", "program": "VASP 6.6.1, with our DFT code for the band edges and the permittivity, and pydefect 0.10.1 for the correction"}, "notes": ["Charges from +4 to −2 were calculated, in a supercell of 48 atoms whose images lie 10.9 Å apart. There, at one mean-value k-point, away from Γ, VASP relaxed 41 defect structures with PBEsol, and then, with r²SCAN+rVV10, the best at each charge that the defect held. A relaxation stops, often at its first step in the second functional, once it is predicted to gain under 4 meV more in the first or 8 meV in the second, and that gain is counted. One that runs out of steps may have up to 50 meV left. The size correction (after Kumagai and Oba) uses a static permittivity of 13.6 to 13.9 by axis.", "At a charge of 0 or above, the vacancy's holes can bond the anions around it in many ways. So further starting structures brought those anions together, or moved one towards the empty site. The most promising new structures, if any, were also relaxed in r²SCAN+rVV10, and count where it finds them clearly lower. A still lower one isn't ruled out.", "The remaining notes are on the crystal's structure and ground state.", "Without spin–orbit coupling, a narrow gap in r²SCAN+rVV10 of a compound of Sb, Te, Hg or Tl can be too wide as well as too narrow."], "caution": "Some of these results are doubtful; see the notes after them.", "structure": {"cell": {"a": 5.889, "c": 11.505}, "sites": [["Mg", "2a", 0, 0, 0], ["Hg", "2c", 0, 0.5, 0.25], ["Sn", "2b", 0, 0, 0.5], ["Sn", "2d", 0, 0.5, 0.75], ["P", "8g", 0.2457, 0.2527, 0.6237]], "relaxed_in": "r²SCAN+rVV10", "starting_structure": "a calculated one from the Open Quantum Materials Database"}, "values": {"host_band_gap_eV": 1.35, "stable_charges": [2, 1, -2], "further_charges_may_be_stable": true, "transition_levels": [{"charges": "+2/+1", "above_valence_band_eV": 0.49, "below_conduction_band_eV": 0.85}, {"charges": "+1/-2", "above_valence_band_eV": 0.68, "below_conduction_band_eV": 0.67}], "formation_energy_with_fermi_level_at_valence_band_top_eV": {"+3": 1.5, "+2": 1.02, "+1": 1.51, "0": 2.21, "-2": 3.56}, "formation_energy_with_fermi_level_in_mid_gap_eV": 2.19, "growth_for_these_energies": {"favours_the_defect": "most", "chemical_potentials_from_elements_at_0_K_eV": {"Mg": -1.48}, "in_equilibrium_with": ["the phases into which the crystal would decompose, in its place", "elemental Sn", "solid MgP₄ from the Materials Project", "solid SnP from our own calculations"]}, "opposite_growth": {"chemical_potentials_from_elements_at_0_K_eV": {"Mg": -1.25}, "in_equilibrium_with": ["the phases into which the crystal would decompose, in its place", "elemental Sn", "solid MgP₄ from the Materials Project", "solid MgSnP₂ from the Materials Project"], "adds_to_formation_energy_eV": 0.22}, "unpaired_electrons": {"+2": 0, "+1": 1, "-2": 0}, "capture_of_a_carrier": {"charge_before": 0, "captures": "hole", "zero_phonon_line_eV": 0.7, "relaxation_energy_eV": 0.16, "mean_phonon_energy_meV": 23, "huang_rhys_factor": 7.0, "classical_barrier_to_nonradiative_capture_eV": 0.46, "emission_peak_if_radiative_eV": 0.54, "emission_width_at_300_K_eV": 0.22}}, "ground_state": {"method": "r²SCAN+rVV10", "program": "our DFT code", "energy_above_hull_meV_per_atom": 43, "magnetic_order": "none"}, "notes_on_the_results": {"notes": ["Aligned by the mean electrostatic potential, HSE06's valence-band top lies 0.23 eV below r²SCAN+rVV10's, and its conduction-band bottom 0.13 eV above r²SCAN+rVV10's, whose gap is 0.98 eV with the supercell's settings. These values leave out spin–orbit coupling, which narrows the ground state's gap by 0.02 eV. Unless it is said below, a deep level stays put while those edges move, so its depth changes by that edge's shift.", "The level (+1/−2) takes more than one electron at once (negative U), and there the charge 0 lies 0.02 eV higher and −1 lies 0.55 eV higher by a hydrogen-like estimate.", "At a charge of −2, its 4 nearest P (at first 2.53 Å away) move about 0.3 Å inwards. At a charge of +1, with one unpaired electron and 54% of the atoms' spin on two Sn and one P, one P atom nearby moves 2.6 Å, into the empty site, and then has 3 P at 2.27 to 2.31 Å. At a charge of +2, one P atom nearby moves 2.6 Å, into the empty site, and then has 3 P at 2.26 to 2.29 Å.", "These energies put the crystal 43 meV per atom above its competing phases of other formulas, so it is taken as level with them, which narrows the chemical potentials' range or fixes them.", "At a charge of 0 the defect can capture a hole from the valence-band top, which frees 0.70 eV. The atoms then move, by 3.5 amu^½ Å in mass-weighted distance, and give 0.16 eV to phonons, so the emission peaks at 0.54 eV. Of that relaxation, 0.04 eV is the correction for the cell's size, mostly for the ions' polarisation beyond it. The motion and its forces are only those within the cell. By the forces that set off that motion, the phonons' mean energy is 23 meV, and so the Huang–Rhys factor is 7.0. That makes the band 0.14 eV wide at half its height in the cold, and 0.22 eV at 300 K. The two states' parabolas cross 0.46 eV up, which is the classical barrier to capture without light. Any error in HSE06's gap passes into these energies. This capture is at the level (+1/0), 0.70 eV above the valence-band top and 0.65 eV below the conduction-band bottom. That isn't among the levels above, since the state at a charge of 0 misses being stable by 0.02 eV where it comes nearest. In that state, one P atom nearby moves 2.5 Å, into the empty site, and then has 3 P at 2.27 to 2.32 Å. Stiff modes rule the phonons' mean energy, so the Huang–Rhys factor is a lower bound. In our tests in GaN, this method's emission peaks were 0.15 to 0.9 eV too low.", "With the Fermi level at the valence-band top, the formation energy is 2.12 eV at a charge of +4. By these runs that charge is never stable, and in a larger cell the defect may not keep it.", "At a charge of +3, where it isn't stable, the last carriers may be the band's own, which only so small a cell holds near the defect. At a charge of +1 and +2 it has in effect become P on Mg's site beside a vacancy of P. No barrier to that change was calculated, so a plain vacancy may persist, with other levels. Only the nearest neighbours are listed, so longer bonds may be left out."], "on_the_method": {"known_error": "This sort of defect wasn't checked systematically, but donors' levels deeper than 0.1 eV were 0.4 eV from measured ones on average, and anion vacancies' 0.6 eV; formation energies were 0.5 eV off for Schottky and Frenkel pairs, nearly all in halides, and a like calculation of neutral oxygen vacancies was 0.8 eV off."}}, "run_times": {"this_property": ["Our DFT code, r²SCAN single point, 2 runs (8 atoms): 6 s (4×4×4 k-mesh) and 10 s (200 k-points) on 4 vCPUs (AMD EPYC).", "Our DFT code, r²SCAN single point with band energies, 2 runs (8 atoms, 4×4×4 k-mesh): 6 s (bands at 18 k-points) and 11 s (bands at 62 k-points) on 4 vCPUs (AMD EPYC).", "Our DFT code, HSE06 single point with band energies (8 atoms, 75 k-points, bands at 2 k-points): 27 s on 16 vCPUs (AMD EPYC 9R45).", "Our DFT code, r²SCAN single point with band energies (8 atoms, 5×5×5 k-mesh, bands at 4 k-points): 28 s on 4 vCPUs (AMD EPYC 7R43).", "Our DFT code, r²SCAN DFPT Γ-point phonons, permittivity and Born charges with their ground state (8 atoms, 128 k-points, 9×9×9 k-mesh for the density and further k-points of its own for the field's response): 85 s on 16 vCPUs (Intel Xeon).", "pydefect, finite-size charge corrections, 46 runs: 2 to 3 s each on 4 vCPUs (AMD EPYC), summing to 1.7 min.", "Its runs, timed or not, include those on the perfect crystal, and any on an element, but not those behind its hull of competing phases."]}}